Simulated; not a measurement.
{"formula": "HgCd3Se4", "space_group": "P-43m", "property": "point defect", "of": {"defect": "Se on Hg's site"}, "method": {"name": "DD-RSH-CAM supercell at one k-point, with the atoms held where r²SCAN+rVV10 left them after a search in PBEsol, and corrected for its size", "program": "VASP 6.6.1, with our DFT code for the band gap and the permittivities, and pydefect 0.10.1 for the correction"}, "notes": ["Charges from +4 to −2 were calculated, in a supercell of 48 atoms whose images lie 10.6 Å apart. There, at one mean-value k-point, away from Γ, VASP relaxed 24 defect structures with PBEsol, and then, with r²SCAN+rVV10, the best at each charge that the defect held. A relaxation stops, often at its first step in the second functional, once it is predicted to gain under 4 meV more in the first or 8 meV in the second, and that gain is counted. One that runs out of steps may have up to 50 meV left. The size correction (after Kumagai and Oba) uses a static permittivity of 13.1.", "Only the nearest neighbours are listed, so longer bonds may be left out.", "The remaining notes are on the crystal's structure and ground state.", "Without spin–orbit coupling, a narrow gap in r²SCAN+rVV10 of a compound of Sb, Te, Hg or Tl can be too wide as well as too narrow.", "With spin–orbit coupling a gap in r²SCAN+rVV10 is usually too narrow, so it needn't be nearer the real one than the gap without."], "structure": {"cell": {"a": 6.112}, "sites": [["Hg", "1a", 0, 0, 0], ["Cd", "3c", 0, 0.5, 0.5], ["Se", "4e", 0.2516, 0.2516, 0.2516]], "relaxed_in": "r²SCAN+rVV10", "starting_structure": "a calculated one from the Alexandria database"}, "values": {"host_band_gap_eV": 1.44, "stable_charges": [2, 1, 0], "transition_levels": [{"charges": "+2/+1", "above_valence_band_eV": 0.35, "below_conduction_band_eV": 1.09}, {"charges": "+1/0", "above_valence_band_eV": 0.61, "below_conduction_band_eV": 0.83}]}, "ground_state": {"method": "r²SCAN+rVV10", "program": "our DFT code", "energy_above_hull_meV_per_atom": 9, "magnetic_order": "none"}, "notes_on_the_results": {"notes": ["VASP then ran DD-RSH-CAM on five of the defect's structures and on the perfect cell, with the atoms held. Those are the states that were stable in r²SCAN or might become so, and the hybrid hasn't tested any other charge. The valence-band top is the perfect cell's highest level, moved by r²SCAN's step from its k-point to the true top, and the gap of 1.4 eV is DD-RSH-CAM's by our DFT code. These values leave out spin–orbit coupling, which narrows the ground state's gap by 0.11 eV. DD-RSH-CAM's share of exact exchange falls from 100% at short range to 13% at long range, which is the inverse of the crystal's electronic permittivity, and is half way between at 0.4 Å.", "As the Fermi level rises through the gap, the defect's charge goes from +2 to +1, then 0. (+2/+1) lies 0.35 eV above the valence-band top and 1.09 eV below the conduction-band bottom. (+1/0) lies 0.61 eV above the valence-band top and 0.83 eV below the conduction-band bottom. No negative state was found to be stable in the gap (though the crossing (0/−1) lies only 0.38 eV inside the conduction band).", "Counting from the valence-band top, the study from r²SCAN+rVV10's energies, in HSE06's gap of 1.1 eV, has (+2/+1) at 0.16 eV; (+1/0) at 0.38 eV. That puts (+2/+1) 0.91 eV and (+1/0) 0.68 eV below HSE06's conduction-band bottom.", "At a charge of +2, it has 4 Se at 2.58 to 2.61 Å, where Hg had 4 Se at 2.66 Å. At a charge of +1, with one unpaired electron and 83% of the atoms' spin on two Se, it has 4 Se at 2.57 to 3.09 Å, where Hg had 4 Se at 2.66 Å, and lies 0.5 Å off the site. At a charge of 0, it has 3 Se at 2.56 to 2.61 Å, where Hg had 4 Se at 2.66 Å (of which 1 Se is now 3.41 Å away), and lies 0.9 Å off the site."], "on_the_method": {"known_error": "This sort of defect wasn't checked systematically, but donors' levels deeper than 0.1 eV were 0.4 eV from measured ones on average, and anion vacancies' 0.2 eV."}}, "run_times": {"this_property": ["Our DFT code, r²SCAN DFPT permittivity and Born charges with their ground state (8 atoms, 256 k-points, further k-points of its own for the field's response): 45 s on 16 vCPUs (Intel Xeon).", "Our DFT code, RPA@r²SCAN dielectric matrix at one q-point with its ground state (8 atoms, 4 k-points, 952 empty bands, 150 eV screening cutoff): 20 s on 16 vCPUs (Intel Xeon).", "Our DFT code, DD-RSH-CAM single point (8 atoms, 5×5×5 k-mesh): 65 s on 16 vCPUs (Intel Xeon).", "Our DFT code, r²SCAN single point, 2 runs (8 atoms): 7 s (54 k-points) and 10 s (256 k-points) on 4 vCPUs (AMD EPYC).", "Our DFT code, r²SCAN single point with band energies, 2 runs (8 atoms, 5×5×5 k-mesh): 6 s (bands at 2 k-points) and 14 s (bands at 36 k-points) on 4 vCPUs (AMD EPYC).", "Our DFT code, HSE06 single point (8 atoms, 5×5×5 k-mesh): 26 s on 16 vCPUs (AMD EPYC).", "Our DFT code, r²SCAN single point with band energies (8 atoms, 5×5×5 k-mesh, bands at 4 k-points): 6 s on 4 vCPUs (Intel Xeon 6975P-C).", "Our DFT code, r²SCAN DFPT Γ-point phonons, permittivity and Born charges with their ground state (8 atoms, 256 k-points, further k-points of its own for the field's response): 2.3 min on 4 vCPUs (AMD EPYC 9R45).", "pydefect, finite-size charge corrections, 27 runs: 2 to 5 s each on 4 vCPUs, summing to 85 s.", "Its runs, timed or not, include those on the perfect crystal, and the semilocal search for the defect's structures."]}}